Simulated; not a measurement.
{"material": "amorphous Si₃N₄", "defect": "Tl in place of Si", "method": "These results are calculated by density functional theory, in the hybrid HSE06 unless a key names another functional. The film is modelled by 6 periodic cells, with no surface, which were chosen from 32 for a low energy, a wide gap and few dangling bonds. First learned NEP potentials quenched them from the melt at about 20 K/ps and a chosen density, with springs against gas molecules, and the learned PET-MAD-S 1.6 annealed those. r²SCAN then aged each by keeping whichever of over 100 local disturbances lowered it, and r²SCAN+rVV10 relaxed it to zero stress. Plain r²SCAN then relaxed its atoms once more. Each site is a random Si atom of a cell. The film only relaxes about the defect, and isn't melted or annealed with it, so an impurity that was there during growth may be bonded otherwise. Our plane-wave PAW DFT code relaxed each charge at fixed volume and spin, first in r²SCAN (500 eV) from distorted starts and from the neighbouring charges' structures, and then in HSE06 (450 eV) from the best of those, at Γ. Spin–orbit coupling and zero-point motion are left out. Charged cells have Kumagai and Oba's correction, and vertical levels that of Gake et al., both in our own code, with the film's dielectric constants from perturbation theory in r²SCAN, at Γ in one to three of its cells.", "known_error": "In our tests, mostly on vacancies, H and main-group guests in oxides and nitrides, a site's thermodynamic level in HSE06 moved by 0.05 eV in VASP at the same structures (root mean square), by 0.2 in a cell four times as large, and by 0.2 with 60% more starts, which moved a mean of six sites by 0.1. Most hardly moved, and a few by 1 eV or more. Those starts moved HSE06's vertical levels by 0.4 eV, and formation energies in both HSE06 and r²SCAN by 0.2, apart from two sites in Si₃N₄. Where we compared them, HSE06's gaps of such cells lay from about 1.5 eV under measured ones (SiO₂ and AlN) to about 1 over (Nb₂O₅), so whether a level near an edge is in a real film's gap isn't settled.", "check_against_measurements": "We found no measured level of an identified defect in an amorphous nitride. In HSE06, eleven vertical levels in amorphous oxides were 0.9 eV from measured absorption, photoemission and detrapping energies (root mean square), which misses our bar of 0.6, though an absorption also has the attraction that these leave out. The error in a change was 1.2 eV, against 2.1 for predicting none. HSE06's thermodynamic levels in two silicate glasses failed against redox potentials in melts: under 80% of pairs were in order, and changes were worse than predicting none. A melt compensates each charge and these cells don't, and the errors follow the defect's charge, by about 1 eV for each unit.", "definitions": "A level is the Fermi level at which two relaxed charges are equal in energy, whatever barrier lies between them. A vertical level keeps the atoms of its first charge, and has no attraction between electron and hole. Each method's edges are its own highest filled and lowest empty levels of the same cell with nothing added. They can be tail states, and they and the film's own traps can lie on the miscoordinated atoms that a fast quench leaves. U is the level at which a charge gains an electron less that at which it loses one. It is given only at sites where every carrier is on or beside the defect, and the spin on the Tl changes in both steps with no bond between anions made or broken, so its mean needn't be the difference of the mean levels. A carrier counts as spread if under about half of it lies in a sphere of 15 atoms' volume. So small a cell can't hold a shallow, hydrogen-like state. A state with no unpaired electron is spin-restricted. Each method has its own state of each charge, which is the lowest that it found, except that one with a spread carrier has to be 0.7 eV lower to count, and one with a carrier trapped elsewhere 0.5 eV. Charges that weren't tried can be lower, as the film itself can trap further carriers. A bond is any contact within 0.45 Å of the covalent radii's sum that no third atom bridges at over 80°. Formation energies have the Fermi level at the method's own valence edge, and exchange atoms with hcp Tl and Si. They leave out what the glass itself gained, where undoing the defect shows a gain. If the Tl held all the change, its formal valence would be the charge plus 4. An atom's spin or share is that in its Voronoi cell.", "charges_tried": ["0", "−1", "−2", "−3"], "site": "5 of 6", "place_angstrom": [6.0, 5.54, 7.22], "bonds_of_the_Si_that_was_there_in_r2scan": "N at 1.71, N at 1.71, N at 1.74, N at 1.76 Å", "the_host_cells_atoms_by_number_of_bonds_in_r2scan": {"N": {"3": 62, "4": 2}, "Si": {"4": 46, "5": 2}}, "structure_before_relaxing_made_from_the_r2scan_host": {"lattice_angstrom": [[10.525, -0.231, 0.111], [-0.231, 10.888, -0.115], [0.111, -0.115, 10.634]], "positions_angstrom": {"N1": [6.14, 2.13, 5.63], "N2": [4.15, 8.65, 9.41], "N3": [0.0, 9.87, 6.11], "N4": [9.1, 1.1, 1.69], "N5": [2.66, 4.14, 2.03], "N6": [0.7, 3.73, 5.88], "N7": [0.6, 5.98, 2.21], "N8": [2.1, 9.37, 7.78], "N9": [10.3, 8.04, 4.06], "N10": [5.44, 8.87, 4.57], "N11": [0.12, 5.37, 7.87], "N12": [2.52, 6.54, 8.42], "N13": [10.25, 6.74, 10.46], "N14": [2.95, 8.1, 3.12], "N15": [2.86, 10.4, 5.28], "N16": [4.92, 2.4, 8.09], "N17": [0.61, 7.28, 6.35], "N18": [9.26, -0.08, 9.71], "N19": [9.66, 2.34, 9.97], "N20": [4.09, 3.38, 10.2], "N21": [3.01, 10.22, 1.38], "N22": [3.93, 6.18, 0.25], "N23": [1.98, 7.76, 0.43], "N24": [7.97, 9.68, 3.12], "N25": [8.22, 8.2, 5.68], "N26": [0.35, 0.19, 3.72], "N27": [6.12, 10.61, 1.55], "N28": [1.26, 1.12, 6.49], "N29": [5.15, 4.62, 6.05], "N30": [10.47, 2.83, 3.38], "N31": [7.03, 5.16, 3.85], "N32": [1.1, 1.26, 0.99], "N33": [8.49, 5.02, 9.68], "N34": [3.44, 2.35, 5.84], "N35": [2.41, 1.85, 3.49], "N36": [1.78, 5.57, 4.56], "N37": [8.13, 8.81, 0.47], "N38": [6.83, 9.54, 8.66], "N39": [6.42, 5.4, 0.99], "N40": [5.69, 7.95, 1.97], "N41": [5.95, 7.3, 7.39], "N42": [8.55, 3.98, 1.61], "N43": [3.24, 7.78, 5.89], "N44": [8.38, 3.35, 5.62], "N45": [6.32, 7.19, 10.03], "N46": [8.67, 6.76, 2.26], "N47": [4.72, 10.14, 7.23], "N48": [7.15, 2.58, 10.06], "N49": [4.84, 0.74, 3.73], "N50": [4.03, 1.66, 1.36], "N51": [7.44, 1.88, 3.26], "N52": [3.21, 0.65, 9.47], "N53": [7.64, 5.71, 6.67], "N54": [7.04, 10.66, 5.75], "N55": [5.97, 4.81, 8.76], "N56": [2.23, 3.36, 8.13], "N57": [9.67, 5.49, 4.77], "N58": [7.55, 1.21, 7.78], "N59": [4.93, 3.42, 3.47], "N60": [4.44, 6.27, 3.86], "N61": [1.66, 4.91, 10.36], "N62": [8.75, 7.65, 8.43], "N63": [0.15, 9.09, 1.59], "N64": [9.34, 1.27, 5.51], "Si65": [1.6, 10.38, 6.49], "Si66": [8.34, 9.19, 9.41], "Si67": [9.95, 9.41, 3.14], "Si68": [3.11, 4.68, 0.42], "Si69": [2.07, 8.8, 1.75], "Si70": [3.39, 1.04, 4.69], "Si71": [2.76, 0.76, 0.57], "Si72": [5.68, 3.25, 9.38], "Si73": [6.94, 5.61, 9.91], "Si74": [6.44, 10.62, 7.35], "Si75": [1.4, 4.75, 3.05], "Si76": [4.68, 0.23, 2.08], "Si77": [8.56, 3.54, 10.53], "Si78": [7.62, 5.35, 2.2], "Si79": [7.73, 0.42, 2.46], "Si80": [8.31, 1.43, 9.26], "Si81": [0.03, 0.45, 5.46], "Si82": [3.52, 10.02, 8.53], "Si83": [10.05, 1.04, 0.24], "Si84": [0.92, 6.4, 0.55], "Si85": [4.72, 7.88, 3.34], "Si86": [3.43, 2.38, 8.95], "Si87": [5.4, 6.75, 0.8], "Si88": [5.9, 2.08, 3.99], "Si89": [7.67, 7.37, 7.05], "Si90": [4.92, 2.91, 6.47], "Si91": [7.75, 1.63, 6.09], "Si92": [7.14, 9.31, 4.81], "Si93": [3.21, 7.25, 9.87], "Si94": [9.61, 6.15, 8.97], "Si95": [9.91, 2.84, 5.18], "Si96": [3.59, 2.8, 2.58], "Si97": [9.41, 7.81, 1.01], "Si98": [4.15, 9.3, 5.74], "Si99": [8.1, 4.95, 5.23], "Si100": [0.47, 5.53, 5.91], "Si101": [5.34, 4.91, 4.3], "Si102": [8.87, 2.61, 2.54], "Si103": [2.08, 7.7, 7.17], "Si104": [0.91, 1.52, 2.78], "Si105": [9.96, 6.51, 3.39], "Si106": [2.89, 6.87, 4.43], "Si107": [6.92, 9.07, 1.65], "Si108": [1.61, 4.97, 8.63], "Si109": [10.02, 8.13, 5.72], "Si110": [5.72, 8.21, 8.82], "Si111": [1.89, 2.71, 6.55], "Tl112": [6.0, 5.54, 7.22]}}, "gap_in_hse06_ev": 4.1, "gap_in_r2scan_ev": 3.12, "levels": [{"charges": "0/−1", "above_valence_edge_in_hse06_ev": 0.91, "below_conduction_edge_in_hse06_ev": 3.19, "above_valence_edge_in_r2scan_ev": 0.43, "notes_on_hse06": ["Here a carrier lies mainly on the film's atoms beyond the defect's first neighbours at charge 0, in a trap that the film has anyway or that the defect made."]}, {"charges": "−1/−2", "above_valence_edge_in_hse06_ev": 3.54, "below_conduction_edge_in_hse06_ev": 0.56, "above_valence_edge_in_r2scan_ev": 2.76}, {"charges": "−2/−3", "above_valence_edge_in_hse06_ev": 3.57, "below_conduction_edge_in_hse06_ev": 0.53, "above_valence_edge_in_r2scan_ev": 2.86}], "vertical_levels": [{"from_charge": "−2", "to_charge": "−1", "above_valence_edge_in_hse06_ev": 2.51, "below_conduction_edge_in_hse06_ev": 1.59}, {"from_charge": "−2", "to_charge": "−3", "above_valence_edge_in_hse06_ev": 4.46, "below_conduction_edge_in_hse06_ev": -0.36, "notes_on_hse06": ["Here it lies within the conduction band."]}, {"from_charge": "−3", "to_charge": "−2", "above_valence_edge_in_hse06_ev": 2.81, "below_conduction_edge_in_hse06_ev": 1.3}], "u_by_charge_in_hse06_ev": {"−2": 0.03}, "states_in_hse06": [{"charge": "0", "unpaired_electrons": 1, "carriers": "some trapped elsewhere in the film", "lowest_of_the_charges_tried_at_fermi_levels": "below 0.91 eV", "formation_energy_in_r2scan_ev": 7.1, "bonds_of_the_added_Tl": "N at 2.06, N at 2.12, N at 2.19, N at 2.48 Å", "atoms_with_most_spin": [{"atom": "N53", "spin": 0.74, "from_the_added_atom_angstrom": 3.2, "bonds": "Si at 1.68, Si at 1.70 Å"}], "other_minima": [{"uncorrected_energy_over_this_in_hse06_ev": 0.14, "unpaired_electrons": 1}], "unpaired_electrons_tried_in_either_method": [1], "starts": {"HSE06": 3, "r²SCAN": 9}, "largest_force_ev_per_angstrom": 0.019, "relaxed_positions_of_atoms_that_moved_over_0.15_angstrom": {"N29": [5.07, 4.48, 5.87], "N38": [6.82, 9.7, 8.82], "N41": [5.98, 7.68, 7.37], "N53": [7.92, 5.81, 6.7], "Si110": [5.76, 8.35, 8.91], "Tl112": [4.82, 5.9, 7.32]}}, {"charge": "−1", "unpaired_electrons": 0, "lowest_of_the_charges_tried_at_fermi_levels": "above 0.91 eV and below 3.54 eV", "formation_energy_in_r2scan_ev": 7.53, "correction_included_in_hse06_ev": 0.02, "bonds_of_the_added_Tl": "N at 2.02, N at 2.08, N at 2.14, N at 2.53 Å", "unpaired_electrons_tried_in_either_method": [0], "starts": {"HSE06": 1, "r²SCAN": 8}, "largest_force_ev_per_angstrom": 0.017, "relaxed_positions_of_atoms_that_moved_over_0.15_angstrom": {"N29": [4.89, 4.44, 5.82], "N38": [6.82, 9.73, 8.84], "N41": [6.03, 7.78, 7.34], "N53": [7.74, 5.77, 6.77], "N55": [5.91, 4.78, 8.94], "Si110": [5.77, 8.36, 8.9], "Tl112": [5.26, 5.85, 7.21]}}, {"charge": "−2", "unpaired_electrons": 1, "carriers": "on or beside the defect", "lowest_of_the_charges_tried_at_fermi_levels": "above 3.54 eV and below 3.57 eV", "formation_energy_in_r2scan_ev": 10.29, "correction_included_in_hse06_ev": 0.41, "bonds_of_the_added_Tl": "N at 2.12, N at 2.22, N at 2.25 Å", "atoms_with_most_spin": [{"atom": "Tl112", "spin": 0.37}, {"atom": "N12", "spin": 0.12, "from_the_added_atom_angstrom": 2.7, "bonds": "Si at 1.75, Si at 1.77, Si at 1.84 Å"}, {"atom": "N29", "spin": 0.12, "from_the_added_atom_angstrom": 2.1, "bonds": "Si at 1.68, Si at 1.70, Tl at 2.12 Å"}, {"atom": "N41", "spin": 0.11, "from_the_added_atom_angstrom": 2.3, "bonds": "Si at 1.68, Si at 1.70, Tl at 2.25 Å"}], "other_minima": [{"uncorrected_energy_over_this_in_hse06_ev": -0.28, "unpaired_electrons": 1, "carriers": "some trapped elsewhere in the film"}], "unpaired_electrons_tried_in_either_method": [1], "starts": {"HSE06": 2, "r²SCAN": 13}, "largest_force_ev_per_angstrom": 0.013, "relaxed_positions_of_atoms_that_moved_over_0.15_angstrom": {"N29": [5.19, 4.45, 5.88], "N38": [6.79, 9.73, 8.87], "N41": [6.04, 7.76, 7.28], "N53": [8.01, 5.77, 6.88], "N55": [6.01, 4.71, 8.9], "Si99": [8.08, 5.02, 5.4], "Tl112": [4.82, 5.86, 7.42]}}, {"charge": "−3", "unpaired_electrons": 0, "carriers": "on or beside the defect", "lowest_of_the_charges_tried_at_fermi_levels": "above 3.57 eV", "formation_energy_in_r2scan_ev": 13.15, "correction_included_in_hse06_ev": 1.15, "bonds_of_the_added_Tl": "N at 2.24, N at 2.30, N at 2.43 Å", "other_minima": [{"uncorrected_energy_over_this_in_hse06_ev": -0.09, "unpaired_electrons": 2, "carriers": "some trapped elsewhere in the film"}], "unpaired_electrons_tried_in_either_method": [0, 2], "starts": {"HSE06": 2, "r²SCAN": 18}, "largest_force_ev_per_angstrom": 0.023, "relaxed_positions_of_atoms_that_moved_over_0.15_angstrom": {"N1": [6.16, 1.93, 5.63], "N12": [2.19, 6.7, 8.53], "N29": [5.48, 4.43, 5.9], "N38": [6.76, 9.72, 8.89], "N41": [6.03, 7.74, 7.25], "N48": [7.16, 2.47, 10.16], "N53": [8.2, 5.84, 7.0], "N54": [7.14, 10.57, 5.88], "N55": [6.06, 4.67, 8.89], "N62": [8.72, 7.82, 8.44], "Si94": [9.36, 6.05, 8.58], "Si99": [8.08, 5.01, 5.47], "Tl112": [4.62, 5.78, 7.47]}}]}